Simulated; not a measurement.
{"formula": "KCoO2", "space_group": "P4/nmm", "property": "effective masses", "method": {"name": "r²SCAN+U without spin–orbit coupling or phonons, as the bare bands' conductivity masses, averaged over each edge's carriers at 300 K", "program": "The DFT code and BoltzTraP2 26.3.1"}, "notes": ["A carrier's mass is the harmonic mean over directions.", "The distance to the next band is the least at one k-point, among the states within 0.1 eV of the edge.", "The masses are averaged over magnetic domains.", "The moments are held in their order, which a real crystal may have lost at 300 K. Another order, even of nearly the same energy, can halve or double a heavy mass.", "Values are capped at 50 mₑ. A heavier mass is only rough, and the interpolation's noise can make it far too light.", "These masses can depend strongly on the U, and with the same U two codes differed by a quarter in one of our tests. Real carriers in such a crystal may hop as small polarons, which are left out.", "The remaining notes are on the crystal's structure and ground state.", "In our tests on oxides, the gap in r²SCAN with a U missed measured ones by 0.5 eV on average, and was about as often too wide as too narrow.", "r²SCAN+U can choose the wrong magnetic order, or give one to a crystal that really has none."], "caution": "Some of these results are doubtful; see the notes after them.", "structure": {"origin_choice": 2, "cell": {"a": 3.796, "c": 7.925}, "sites": [["K", "2c", 0.25, 0.25, 0.3436], ["Co", "2c", 0.25, 0.25, 0.9087], ["O", "2a", 0.75, 0.25, 0], ["O", "2c", 0.25, 0.25, 0.6899]], "relaxed_in": "r²SCAN+U (U = 2.3 eV on Co)", "starting_structure": "a measured one from the Crystallography Open Database"}, "values": {"electron_mass_mₑ": 4.3, "electron_masses_by_direction_mₑ": {"in the ab plane": 3.8, "along c": 5.9}, "electron_density_of_states_mass_mₑ": 6.9, "effective_density_of_conduction_states_at_300_K_per_cm3": 4.6e+20, "distance_to_the_next_conduction_band_of_its_spin_eV": 0.04, "hole_mass_mₑ": 1.7, "hole_masses_by_direction_mₑ": {"in the ab plane": 1.1, "along c": "over 50"}, "hole_density_of_states_mass_mₑ": 3.7, "effective_density_of_valence_states_at_300_K_per_cm3": 1.8e+20, "distance_to_the_next_valence_band_of_its_spin_eV": 0.43}, "ground_state": {"method": "r²SCAN+U", "program": "dft", "energy_above_hull_meV_per_atom": 0, "magnetic_order": "antiferromagnetic", "kind_of_order_is_decided_in_this_method": false}, "notes_on_the_results": {"notes": ["Holes: 1.13 mₑ in the ab plane and 2700 along c, with a harmonic mean of 1.70. Their density-of-states mass, with all bands and valleys, is 3.75 mₑ. At the edge's own wavevector, the next band of its spin lies 0.74 eV lower. Among the states within 0.1 eV of the edge, that vertical distance falls to about 0.43 eV.", "The gap of these bands, 1.87 eV, is well under HSE06's, 3.23, but HSE06 can overstate the gaps of such compounds, so either may be the nearer.", "The magnetic cell is twice as large as the crystal's primitive cell. That folds the bands, so the next band can be the same one, brought from another wavevector.", "The remaining notes are on the crystal's structure and ground state.", "An atom of Co has a shortest bond of 1.73 Å, against 1.91 in the starting structure.", "The magnetic order is undecided, since the states that were compared may fill their orbitals differently."], "on_the_method": {"known_error": "We have no test on magnets or on bands as narrow as its electrons', whose masses depend strongly on the functional and the U, and whose real carriers often hop as small polarons."}}, "run_times": {"this_property": ["r²SCAN+U single point with band energies, 5 runs (16 atoms, 200 k-points, spin-polarised): from 17 s (bands at 50 k-points) to 43 s (bands at 320 k-points) on 16 vCPUs (AMD EPYC), summing to 2.5 min.", "BoltzTraP2, band interpolation and Boltzmann transport (16 atoms, 16 bands, 524 irreducible k-points): 9 s on 4 vCPUs (Intel Xeon).", "Together these used 41 vCPU-minutes."]}}